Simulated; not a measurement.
{"formula": "Ga4GeSb2Te", "space_group": "I-42m", "property": "Mössbauer parameters", "of": {"nucleus": "121Sb"}, "method": {"name": "r²SCAN+rVV10", "program": "dft", "known_error": "In our tests its isomer shifts missed 16 measured ones by 0.5 mm/s on average, and its quadrupole couplings missed 83 measured ones of various elements, three of them Sb's, by 10% in the median."}, "notes": ["The parameters are for atoms at rest. The coupling is eQVzz, for a tabulated quadrupole moment Q of −543 mb (Stone, IAEA, INDC(NDS)-0833, 2021).", "The isomer shift is against InSb, from the density at the nucleus by a straight line that is fitted to measured shifts. In our tests that line put InSb itself at +0.47 mm/s, and not at zero. How well it ranks similar crystals hasn't been tested.", "Spin–orbit coupling is left out, which can move the gradients at and beside Sb and Te. In our tests it moved some heavy elements' by next to nothing, and Bi's in Bi₂Se₃ by over half.", "The remaining notes are on the crystal's structure and ground state.", "The ground state's two gaps alone don't show whether spin–orbit coupling has inverted the bands.", "Without spin–orbit coupling, a narrow gap in r²SCAN+rVV10 of a compound of Sb, Te, Hg or Tl can be too wide as well as too narrow.", "With spin–orbit coupling a gap in r²SCAN+rVV10 is usually too narrow, unless the bands are inverted, so it needn't be nearer the real one than the gap without."], "values": {"sites": {"Sb": {"isomer_shift_mm_per_s": 0.8, "quadrupole_coupling_mm_per_s": -0.59, "Vzz_1e21_V_per_m2": 1.35, "asymmetry": 0, "Vzz_axis": "along c"}}}, "structure": {"cell": {"a": 6.023, "c": 12.047}, "sites": [["Ga", "8i", 0.228, 0.228, 0.1222], ["Ge", "2a", 0, 0, 0], ["Sb", "4d", 0, 0.5, 0.25], ["Te", "2b", 0, 0, 0.5]], "relaxed_in": "r²SCAN+rVV10", "starting_structure": "a calculated one, made by putting other elements into a structure from the Materials Project or the Crystallography Open Database and relaxing it with the learned potential PET-OMat"}, "ground_state": {"method": "r²SCAN+rVV10", "program": "dft", "energy_above_hull_meV_per_atom": 5, "magnetic_order": "none"}, "notes_on_the_results": {"notes": ["By Löwdin's projections, Sb's valence shell holds 1.41 s and 3.38 p electrons, of which the p orbital along the axis of Vzz holds 1.12 electrons, and the two across it 1.13 each on average. These counts move charge from anions to cations, so they compare only between sites with like neighbours, and to about 0.03 electron. So small an imbalance says little about the gradient. In a few test crystals an s electron was worth about −19 mm/s of shift, and a p electron +1."]}, "run_times": {"this_property": ["r²SCAN+rVV10 single point with electric field gradients (8 atoms, 200 k-points): 46 s on 4 vCPUs (Intel Xeon).", "r²SCAN+rVV10 single point (8 atoms, 200 k-points): 56 s on 4 vCPUs (Intel Xeon).", "Together these used 6.8 vCPU-minutes."]}}